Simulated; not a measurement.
{"formula": "Sc2Ni2BiSb", "space_group": "Pm", "property": "effective masses", "method": {"name": "r²SCAN without spin–orbit coupling or phonons, as the bare bands' conductivity masses, averaged over each edge's carriers at 300 K", "program": "The DFT code and BoltzTraP2 26.3.1", "known_error": "We have no test on the edges of a gap that may lie between d levels, whose masses depend strongly on the functional."}, "notes": ["A carrier's mass is the harmonic mean over directions.", "The distance to the next band is the least at one k-point, among the states within 0.1 eV of the edge.", "Spin–orbit coupling on its heavy atoms can change the masses markedly.", "Coordinates of k are in the reciprocal axes of the conventional cell.", "The remaining notes are on the crystal's structure and ground state.", "The ground state's band edges weren't searched for again with spin–orbit coupling, so its gap with that may be too wide. The ground state's two gaps alone don't show whether spin–orbit coupling has inverted the bands.", "Without spin–orbit coupling, the gap in r²SCAN of a compound of Pb, Bi or Po can be far wider than the real one, as it is in PbTe and Bi₂Te₃."], "caution": "Some of these results are doubtful; see the notes after them.", "structure": {"cell": {"a": 8.69, "b": 4.342, "c": 13.032, "beta": 109.45}, "sites": [["Sc", "1a", 0, 0, 0], ["Sc", "1a", 0.2483, 0, 0.5042], ["Sc", "1a", 0.4932, 0, 0.9994], ["Sc", "1a", 0.7472, 0, 0.5016], ["Sc", "1b", 0.1249, 0.5, 0.7509], ["Sc", "1b", 0.3727, 0.5, 0.2526], ["Sc", "1b", 0.6172, 0.5, 0.7484], ["Sc", "1b", 0.8733, 0.5, 0.2535], ["Ni", "1a", 0.1901, 0, 0.8777], ["Ni", "1a", 0.4368, 0, 0.3821], ["Ni", "1a", 0.6771, 0, 0.8723], ["Ni", "1a", 0.9378, 0, 0.3815], ["Ni", "1b", 0.0638, 0.5, 0.1235], ["Ni", "1b", 0.3089, 0.5, 0.6267], ["Ni", "1b", 0.5533, 0.5, 0.1243], ["Ni", "1b", 0.8075, 0.5, 0.6213], ["Bi", "1a", 0.1228, 0, 0.2519], ["Bi", "1a", 0.622, 0, 0.2517], ["Bi", "1a", 0.872, 0, 0.7506], ["Bi", "1b", 0.7466, 0.5, 0.0006], ["Sb", "1a", 0.3713, 0, 0.751], ["Sb", "1b", 0.2475, 0.5, 0.0009], ["Sb", "1b", 0.4968, 0.5, 0.5017], ["Sb", "1b", 0.9977, 0.5, 0.502]], "relaxed_in": "r²SCAN", "starting_structure": "a calculated one from the Open Quantum Materials Database"}, "values": {"electron_mass_mₑ": 0.75, "electron_masses_by_direction_mₑ": {"along b": 0.73, "normal to the ab plane": 0.74, "along a": 0.77}, "electron_density_of_states_mass_mₑ": 2.7, "effective_density_of_conduction_states_at_300_K_per_cm3": 1.1e+20, "conduction_bottom_at": "zone-boundary point k = (0, 0.5, 0.5)", "distance_to_the_next_conduction_band_eV": 0.0, "hole_mass_mₑ": 0.41, "hole_masses_by_direction_mₑ": {"along b": 0.4, "along c": 0.41, "normal to the bc plane": 0.43}, "hole_density_of_states_mass_mₑ": 1.2, "effective_density_of_valence_states_at_300_K_per_cm3": 3.1e+19, "valence_top_at": "Γ", "distance_to_the_next_valence_band_eV": 0.0}, "ground_state": {"method": "r²SCAN", "program": "dft", "energy_above_hull_meV_per_atom": 2, "magnetic_order": "none"}, "notes_on_the_results": {"notes": ["The conduction band comes within 0.02 eV of its bottom at Γ too.", "Two bands meet at the conduction bottom, to within 5 meV.", "Two bands meet at the valence top, to within 5 meV.", "Spin–orbit coupling may invert these bands, which would make these masses false."]}, "run_times": {"this_property": ["r²SCAN single point with band energies, 7 runs (24 atoms, 48 k-points): from 16 s (bands at 1 k-point) to 3.8 min (bands at 268 k-points) on 16 vCPUs (AMD EPYC), summing to 17 min.", "BoltzTraP2, band interpolation and Boltzmann transport (24 atoms, 7 bands, 809 irreducible k-points): 28 s on 4 vCPUs (AMD EPYC).", "Together these used 4.5 vCPU-hours."]}}